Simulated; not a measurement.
{"formula": "SrRu4Sb12", "space_group": "Im-3", "property": "surface energy and work function", "of": {"face": "(1 0 0)", "terminations": ["4 Sb, with 4 Ru at 0.86 Å beneath it as cut", "SrSb4, with 4 Sb at 1.47 Å beneath it as cut"]}, "method": {"name": "r²SCAN on a slab", "program": "dft", "known_error": "In our r²SCAN tests, work functions were 0.2 eV too low on average and up to 0.7 (37 faces of 16 crystals), and five elements' mean surface energies within 21% of measurement; compounds' are untested."}, "notes": ["The surface stress is rough: in our test on one face of a metal, it went from 0.8 to 1.9 N/m with the mesh and the thickness.", "The slab's two sides differ, so its energy and stress are their means, and any pair of numbers is in the order of the terminations.", "The slab is bare and stoichiometric. A learned potential (PET-OMat) chose its cut and starting positions, from which r²SCAN relaxed it, with its middle held. A reconstruction may have been missed, and no other thickness was tried.", "The values leave out spin–orbit coupling."], "structure": {"cell": {"a": 9.355}, "sites": [["Sr", "2a", 0, 0, 0], ["Ru", "8c", 0.25, 0.25, 0.25], ["Sb", "24g", 0, 0.1586, 0.3433]], "relaxed_in": "r²SCAN", "starting_structure": "a calculated one from the Materials Project", "slab": {"atoms": 51, "thickness_A": 14.0, "surface_cell": {"a": 9.36, "b": 9.36, "gamma": 90.0}}}, "values": {"mean_surface_energy_J_per_m2": 0.85, "work_function_eV": [4.6, 4.18], "mean_tensile_surface_stress_averaged_over_directions_N_per_m": -0.1, "outer_atoms_move_out_from_slab_middle_A": [{"Sb": {"least": -0.25, "greatest": -0.14}}, {"Sr": -0.31, "Sb": 0.07}]}, "ground_state": {"method": "r²SCAN", "program": "dft", "energy_above_hull_meV_per_atom": 0, "magnetic_order": "none"}, "notes_on_the_results": {"notes": ["The cut breaks 4.6 Ru–Sb (2.64 Å), 4.6 Sb–Sb (2.93 to 2.97 Å) and 4.6 Sr–Sb (3.54 Å) bonds per nm², for the two new faces together."]}, "run_times": {"this_property": ["The learned potential PET-OMat, first guess at the structure, which DFT may not use (17 atoms): 7 s on 4 vCPUs (Intel Xeon).", "The learned potential PET-OMat, screening and relaxations of candidate slabs, 3 runs (at most 112 atoms): from 2.1 min (1 face) to 4.6 min (8 faces) on 16 vCPUs (AMD EPYC), summing to 8.9 min.", "r²SCAN relaxation in a fixed cell, 5 runs (cell with vacuum): from 72 s (34 atoms, 25 k-points, 6 steps) to 5.0 min (68 atoms, 15 k-points, 6 steps) on 16 vCPUs (AMD EPYC), summing to 14 min.", "r²SCAN single point, 9 runs: from 56 s (17 atoms, 490 k-points) to 4.5 min (68 atoms, 28 k-points, cell with vacuum) on 16 vCPUs (AMD EPYC), summing to 20 min.", "Together these used 12 vCPU-hours.", "These runs were for 5 cuts of its faces together."]}}